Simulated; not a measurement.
{"formula": "Pd3Sn", "space_group": "Pm-3m", "property": "relaxed structure and ground state", "method": {"name": "OFR2", "program": "VASP 6.6.1", "in_general": "The crystal is relaxed with density functional theory in VASP, a plane-wave PAW code, using OFR2, a meta-GGA functional that takes the density's Laplacian in place of the orbitals' kinetic energy, with spin. DFT starts from a learned potential's guess (PET-MAD or PET-OMat) where that lies near the starting structure, and from the starting structure too where the guess goes far. A few collinear magnetic orders are tried wherever a moment survives, and the relaxation keeps the starting symmetry unless such an order lowers it. All this is at 0 K, for perfectly ordered crystals, without zero-point energy, spin–orbit coupling, a Hubbard U or long-range dispersion forces. VASP gives the energies, forces and stresses, and our own optimiser moves the atoms and the cell, with the stress corrected for the finite cutoff. In our tests 14 of 17 magnets with up to four atoms gave a result, for 4 to 38 core-hours each, and most larger ones hadn't after three hours on 16 CPUs. Its stress missed its energy's slope by enough to move the volumes of elemental H, Mn and Fe by 4 to 5%, and its forces on Zr were noisy by up to 0.08 eV/Å. Two elements that it doesn't take here converged in it to energies that seem too low by over 0.1 eV per atom, and a compound could do the same.", "caveats": ["In our tests this functional took one or more elements, which it isn't run on, to energies that seem too low by over 0.1 eV per atom. A compound could do the same."]}, "values": {"volume_Å3_per_atom": 15.75, "density_g_per_cm3": 11.54, "formation_energy_eV_per_atom": -0.505, "band_gap_eV": 0.0, "magnetic_order": "none"}, "structure": {"cell": {"a": 3.979}, "sites": [["Pd", "3c", 0, 0.5, 0.5], ["Sn", "1a", 0, 0, 0]], "relaxed_in": "OFR2", "starting_structure": "a measured one from the Crystallography Open Database", "before_relaxation": {"space_group": "Pm-3m", "cell": {"a": 3.967}, "sites": [["Pd", "3c", 0, 0.5, 0.5], ["Sn", "1a", 0, 0, 0]]}}, "measured": ["Measured at an unlisted temperature: a = 3.967 Å (Shelton et al., The Canadian Mineralogist 19, 599, 1981; COD 9004160). The relaxed volume is 0.9% larger."], "notes_on_the_results": {"notes": ["Relaxed Pd₃Sn: space group Pm-3m, 4 atoms in the primitive cell, 15.75 Å³ per atom, 11.54 g/cm³", "Neighbours: Pd has 8 Pd at 2.81 Å and 4 Sn at 2.81 Å [cuboctahedron]. Sn has 12 Pd at 2.81 Å [cuboctahedron]. The shortest Sn–Sn distance is 3.98 Å.", "Formation energy: −0.505 eV per atom, from fcc Pd (space group Fm-3m, ferromagnetic in OFR2, unlike the real metal) and grey Sn (space group Fd-3m).", "Magnetism: no moments. No lower state came from starting with parallel spins.", "Band gap (OFR2): none, as the valence and conduction bands overlap, by at least 0.53 eV. The density of states at the Fermi level, averaged over about 0.1 eV, is 0.22 per eV per atom."]}, "run_times": {"this_calculation": ["VASP, OFR2 single point, 3 runs (4 atoms, light settings): from 52 s (5×5×5 k-mesh, spin-polarised) to 78 s (500 k-points, spin-polarised) on 4 vCPUs (AMD EPYC), summing to 3.0 min.", "The learned potential PET-OMat, finite-difference Hessian to precondition DFT's relaxation, 2 runs (4 atoms): 7 to 13 s each on 4 vCPUs (AMD EPYC).", "VASP, OFR2 relaxation (4 atoms, 500 k-points, 2 steps): 1.8 min on 4 vCPUs (AMD EPYC).", "VASP, OFR2 relaxation (4 atoms, 2,048 k-points, 3 steps): 4.5 min on 16 vCPUs (AMD EPYC).", "VASP, OFR2 single point with band energies (4 atoms, 686 k-points, bands at 353 k-points): 4.5 min on 4 vCPUs (AMD EPYC).", "Together these used 1.9 vCPU-hours."]}}